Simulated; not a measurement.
{"formula": "Ta4C3", "space_group": "R3m", "property": "phonon-limited electrical resistivity", "method": {"name": "Harmonic phonons and their coupling to the electrons by linear response in r²SCAN, without spin–orbit coupling, and then the Boltzmann equation, whose result our own script scales to the converged plasma energy", "program": "dft", "known_error": "In our tests it gave 0.35 to 1.6 times the measured resistivities of 37 compounds, and typically 0.85 times."}, "notes": ["The mesh of phonons stands for a supercell 12 Å wide. The electrons' smearing of 0.4 eV, with which the phonons were calculated, can hide a weak charge-density wave. For the sums over the Fermi surface, the phonons and their coupling were interpolated onto a much denser mesh.", "The resistivity that is given without an axis is the inverse of the conductivity's mean over directions, the mean free path is a mean too, and the plasma energy a root mean square.", "The wire is a square one along the best of three directions at right angles, whose walls scatter every electron diffusely. Wires in other directions may differ: in our two tests on cubic metals, they gave up to 7% more in NiAl, and about twice as much in ReO₃.", "Spin–orbit coupling is left out, which may matter with Ta.", "In our tests on 20 superconductors, λ in r²SCAN was typically 1.5 times the value inferred from experiment."], "caution": "Some of these results are doubtful; see the notes after them.", "values": {"resistivity_300K_microohm_cm": 64, "resistivity_by_axis_300K_microohm_cm": {"a": 58, "c": 84}, "resistivity_rise_300K_percent_per_K": 0.43, "resistivity_77K_microohm_cm": 8.4, "resistivity_of_8nm_wire_along_best_of_three_axes_300K_microohm_cm": 100, "current_weighted_mean_free_path_300K_nm": 8.0, "drude_lifetime_300K_fs": 19, "electronic_thermal_conductivity_by_wiedemann_franz_300K_W_per_m_K": 11, "plasma_energy_eV": 2.0, "plasma_energy_by_axis_eV": {"a": 2.1, "c": 1.8}, "root_mean_square_fermi_speed_1e6_m_per_s": 0.33, "states_of_both_spins_at_fermi_level_per_eV_per_atom": 0.18, "electron_phonon_coupling_lambda": 0.29, "transport_electron_phonon_coupling": 0.26, "phonon_energy_below_which_half_of_the_transport_coupling_lies_meV": 20, "phonon_energy_below_which_half_of_the_resistivity_at_77K_lies_meV": 16}, "measured": ["Measured on TaC0.75 (alloy, γ, Fm-3m): resistivity 110.8 μΩ cm."], "structure": {"cell": {"a": 3.119, "c": 30.643}, "sites": [["Ta", "3a", 0, 0, 0], ["Ta", "3a", 0, 0, 0.1637], ["Ta", "3a", 0, 0, 0.4147], ["Ta", "3a", 0, 0, 0.5847], ["C", "3a", 0, 0, 0.2926], ["C", "3a", 0, 0, 0.786], ["C", "3a", 0, 0, 0.875]], "relaxed_in": "r²SCAN", "starting_structure": "a calculated one from the Materials Project"}, "ground_state": {"method": "r²SCAN", "program": "dft", "energy_above_hull_meV_per_atom": 59, "magnetic_order": "none"}, "notes_on_the_results": {"notes": ["The ground state is a semimetal, whose bands overlap by under 0.5 eV, so the values depend strongly on where the functional puts the bands' edges. Two such crystals that we compared with measurements got only about a third of their measured resistivities.", "The density of states is averaged over much less than 0.1 eV, and a mean over that range differs from it.", "In μΩ cm, the resistivity is 1207 times the transport coupling, λ_tr, over the square of the plasma energy in eV, times 0.83 for how fully 300 K excites the phonons, and times 0.97 for the rest: the current favours the states that scatter least, and the bands change within kT of the Fermi level. The rise with temperature and the value at 77 K are by Ziman's formula, which at 77 K lay 10 to 80% above the full Boltzmann equation in our tests.", "The mean free path isn't scaled to the converged plasma energy, and its convergence with the mesh for the Fermi surface wasn't checked. With an eighth of the points on the mesh for the Fermi surface, the resistivity comes out within 1%, and the wire's differs by 1%. The full mesh's density of states is within 3% of the converged one. The phonons' own mesh wasn't refined. At q = (0, 0, 1.5) and q = (0.5, 0, 0.5) in the reciprocal axes of the cell that is given, where a distortion would double the primitive cell, the phonons are merely interpolated, so an instability there could be missed.", "The remaining notes are on the crystal's structure and ground state.", "The crystal lies 59 meV per atom above another structure of this formula, one from our own calculations in space group R-3m."]}, "run_times": {"this_property": ["r²SCAN single point, 2 runs (7 atoms): 6 s (121 k-points) and 10 s (1,024 k-points) on 4 vCPUs (Intel Xeon).", "r²SCAN relaxation (7 atoms, 432 k-points, 5 steps): 8 s on 4 vCPUs (Intel Xeon 6975P-C).", "r²SCAN DFPT electron–phonon coupling with its ground state, Boltzmann resistivity and Eliashberg equations (7 atoms, 432 k-points, 16-point q-mesh, 8,192-point fine k- and q-mesh): 34 min on 60 vCPUs (AMD EPYC).", "Together these used 34 vCPU-hours."]}}